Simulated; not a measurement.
{"material": "amorphous Al₀.₆Y₀.₄O₁.₅ on GaAs", "family": "amorphous insulators on silicon, germanium and other cubic channels", "design": {"channel": "GaAs", "host": "Al", "guest": "Y", "share": 0.4, "nitrogen": 0}, "what": "one periodic stack of amorphous Al₀.₆Y₀.₄O₁.₅ and GaAs(001), with two interfaces", "formula": "Al35Ga48Y23As40O99", "method": "A stack is periodic, with two abrupt interfaces on GaAs(001), and has no native oxide, interlayer, hydrogen or fixed charge. Both of the channel's faces end in Ga. The insulator has just enough extra anions to take the electrons of the faces' cut bonds. The insulator was melted and quenched between the faces by the learned potential PET-MAD, with every mass set to 25 u, under restraints that keep the channel whole, its back bonds free of anions, the anions apart and the film unpolarised. Then r²SCAN relaxed it for up to about eight steps at one k-point, with the channel's inner planes held, and lined up the two sides by the potentials at their atoms. The insulator's edges are medians over 6 cells of the glass alone, which PET-MAD quenched and r²SCAN relaxed. They are from PBE0 with 1/ε∞ of exact exchange, in one snapshot of PET-MAD's zero-point and 300 K vibrations. The channel's edges are HSE06's at r²SCAN's lattice, with the valence edge raised as spin–orbit coupling raises r²SCAN's. The code is our DFT code, but for the channel's lattice and spin–orbit shift and the glass's ε∞, which are VASP's.", "check_against_measurements": {"summary": "This method failed its check, against internal photoemission from one group on 12 channels and photoemission from seven groups on silicon. Between channels, a change in the insulator's conduction edge over the channel's valence edge was 0.68 eV off (root mean square), where 0.5 was allowed and predicting no change gives 0.70. A change of insulator was 0.69 eV off for electrons, against 0.64, and 0.87 for holes, against 0.92. Without silica, both were about twice as far off as predicting no change. Against internal photoemission, the conduction edges of insulators other than silica lay 0.5 eV too low on silicon, on average, and 0.5 eV too high on germanium. Barriers for holes were 0.7 eV too high on average, and Al₂O₃'s and HfO₂'s on silicon 0.9 to 2.3 eV too high. Nine of the alloy channels weren't compared, SiGe among them. The channel's gap, which the barrier for electrons subtracts, is unchecked, as are the density, the permittivity and the bonds.", "properties": {}}, "caveats": ["The potential feels no long-range field, and it sets where the ions near the interface end up, and so the interface's dipole. Melting eight pairs again in r²SCAN moved their mean barriers by up to 0.7 eV, and the standard errors leave that out.", "A stack has a gap if r²SCAN gives it over 0.3 eV at its one k-point. The others are averaged in, and the mean is unsound if they are the majority.", "By our own rule, a cell is partly crystallised if its cations' strongest Bragg peak is over half a perfect crystal's. Glassy ones have 0.15 to 0.4 of it, and some lie between.", "The hybrid's gaps of these glasses can miss those of real films by about 2 eV either way. Silica's is 9.9 eV against a measured 8.9 (Afanas'ev and Stesmans, 2000)."], "against_photoemission": "This very pair wasn't compared. In the check's Al₂O₃ on GaAs, the insulator's conduction edge over the channel's valence edge is 0.12 eV below one group's measured value, and the barrier for holes is 1.19 eV above what follows from that group's gap of the insulator. This design may miss by another amount.", "this_stack": {"electron_barrier_ev": 2.485, "hole_barrier_ev": 2.919, "r2scan_gap_at_one_k_point_ev": 1.553}, "mean_of_all_stacks": {"electron_barrier_ev": 2.099, "hole_barrier_ev": 3.305, "percent_with_a_gap": 100.0}, "partly_crystallised": false, "strongest_bragg_peak_of_the_cations": 0.207, "mean_atom_of_the_channel_faces": {"bonds_to_insulator_anions": 2.062, "bonds_to_insulator_cations": 0.125, "bonds_along_the_face": 0.0, "share_with_under_four_bonds": 0.062}, "largest_force_left_ev_angstrom": 0.09, "quench_ps": 14.1, "structure_from_learned_potential": {"lattice_angstrom": [[11.336, 0.0, 0.0], [0.0, 11.336, 0.0], [0.0, 0.0, 32.08]], "sites_fractional": [["Ga", 0.0069, 0.051, 0.4546], ["Ga", 0.2465, 0.2295, 0.4309], ["Ga", 0.0377, 0.517, 0.4513], ["Ga", 0.2337, 0.7371, 0.443], ["Ga", 0.5337, 0.055, 0.4472], ["Ga", 0.7805, 0.2372, 0.4577], ["Ga", 0.5157, 0.5357, 0.4419], ["Ga", 0.7335, 0.7308, 0.4248], ["As", 0.1196, 0.3756, 0.3971], ["As", 0.3913, 0.1213, 0.3942], ["As", 0.1173, 0.8846, 0.4043], ["As", 0.372, 0.6314, 0.3965], ["As", 0.6341, 0.3779, 0.406], ["As", 0.8754, 0.1284, 0.3985], ["As", 0.6221, 0.8927, 0.3992], ["As", 0.8939, 0.6165, 0.4002], ["Ga", 0.9963, 0.2504, 0.3529], ["Ga", 0.2473, 0.9916, 0.3552], ["Ga", 0.0076, 0.7572, 0.3554], ["Ga", 0.2516, 0.4995, 0.3532], ["Ga", 0.5108, 0.2638, 0.3548], ["Ga", 0.7545, 0.004, 0.353], ["Ga", 0.4989, 0.7546, 0.3533], ["Ga", 0.7482, 0.4956, 0.3558], ["As", 0.125, 0.125, 0.3092], ["As", 0.375, 0.375, 0.3092], ["As", 0.125, 0.625, 0.3092], ["As", 0.375, 0.875, 0.3092], ["As", 0.625, 0.125, 0.3092], ["As", 0.875, 0.375, 0.3092], ["As", 0.625, 0.625, 0.3092], ["As", 0.875, 0.875, 0.3092], ["Ga", 0.0, 0.0, 0.265], ["Ga", 0.25, 0.25, 0.265], ["Ga", 0.0, 0.5, 0.265], ["Ga", 0.25, 0.75, 0.265], ["Ga", 0.5, 0.0, 0.265], ["Ga", 0.75, 0.25, 0.265], ["Ga", 0.5, 0.5, 0.265], ["Ga", 0.75, 0.75, 0.265], ["As", 0.125, 0.375, 0.2209], ["As", 0.375, 0.125, 0.2209], ["As", 0.125, 0.875, 0.2209], ["As", 0.375, 0.625, 0.2209], ["As", 0.625, 0.375, 0.2209], ["As", 0.875, 0.125, 0.2209], ["As", 0.625, 0.875, 0.2209], ["As", 0.875, 0.625, 0.2209], ["Ga", 0.0, 0.25, 0.1767], ["Ga", 0.25, 0.0, 0.1767], ["Ga", 0.0, 0.75, 0.1767], ["Ga", 0.25, 0.5, 0.1767], ["Ga", 0.5, 0.25, 0.1767], ["Ga", 0.75, 0.0, 0.1767], ["Ga", 0.5, 0.75, 0.1767], ["Ga", 0.75, 0.5, 0.1767], ["As", 0.125, 0.125, 0.1325], ["As", 0.375, 0.375, 0.1325], ["As", 0.125, 0.625, 0.1325], ["As", 0.375, 0.875, 0.1325], ["As", 0.625, 0.125, 0.1325], ["As", 0.875, 0.375, 0.1325], ["As", 0.625, 0.625, 0.1325], ["As", 0.875, 0.875, 0.1325], ["Ga", 0.0009, 0.9999, 0.0859], ["Ga", 0.249, 0.25, 0.0912], ["Ga", 0.998, 0.5035, 0.0904], ["Ga", 0.252, 0.7488, 0.0874], ["Ga", 0.5061, 0.9948, 0.0876], ["Ga", 0.7487, 0.2463, 0.0879], ["Ga", 0.4964, 0.5032, 0.086], ["Ga", 0.7505, 0.7492, 0.0878], ["As", 0.1233, 0.3774, 0.0476], ["As", 0.3659, 0.1193, 0.0493], ["As", 0.125, 0.8677, 0.0416], ["As", 0.3792, 0.638, 0.0377], ["As", 0.6211, 0.37, 0.0444], ["As", 0.8743, 0.1272, 0.0394], ["As", 0.6393, 0.8754, 0.0396], ["As", 0.8759, 0.6249, 0.0461], ["Ga", 0.9674, 0.2936, 0.0036], ["Ga", 0.263, 0.9811, 0.0001], ["Ga", 0.0023, 0.7358, 0.9986], ["Ga", 0.224, 0.5219, 0.0047], ["Ga", 0.5112, 0.2227, 0.0068], ["Ga", 0.7463, 0.0157, 0.9898], ["Ga", 0.4993, 0.7843, 0.9915], ["Ga", 0.7497, 0.4991, 0.0043], ["O", 0.5628, 0.8457, 0.8427], ["Al", 0.1625, 0.1608, 0.6702], ["Al", 0.6228, 0.2474, 0.5272], ["O", 0.2224, 0.7504, 0.7138], ["Y", 0.3528, 0.5262, 0.8752], ["O", 0.3637, 0.5391, 0.7996], ["O", 0.8002, 0.0943, 0.62], ["Al", 0.0862, 0.4795, 0.8444], ["O", 0.122, 0.0505, 0.629], ["Al", 0.6984, 0.5496, 0.7815], ["O", 0.2027, 0.6377, 0.9], ["O", 0.204, 0.0508, 0.9534], ["O", 0.9801, 0.9576, 0.5018], ["Al", 0.1212, 0.5451, 0.9303], ["Al", 0.9098, 0.897, 0.9135], ["O", 0.7919, 0.4569, 0.6195], ["Al", 0.6604, 0.1667, 0.6086], ["O", 0.0941, 0.6074, 0.98], ["O", 0.9079, 0.62, 0.6763], ["Al", 0.9409, 0.4136, 0.7501], ["O", 0.7462, 0.8132, 0.5281], ["O", 0.7041, 0.226, 0.9043], ["Y", 0.3712, 0.2683, 0.5948], ["Al", 0.286, 0.7132, 0.6648], ["O", 0.9112, 0.7793, 0.7543], ["Y", 0.8854, 0.3055, 0.9137], ["O", 0.3984, 0.3911, 0.7156], ["Y", 0.7752, 0.8998, 0.6494], ["Al", 0.6641, 0.6796, 0.5147], ["O", 0.434, 0.3367, 0.853], ["Al", 0.5769, 0.6587, 0.6972], ["O", 0.4103, 0.0159, 0.8084], ["O", 0.3128, 0.9101, 0.8924], ["Y", 0.8661, 0.0718, 0.5482], ["O", 0.7894, 0.9984, 0.9297], ["O", 0.4433, 0.8308, 0.7433], ["O", 0.9876, 0.7173, 0.5421], ["Y", 0.229, 0.2477, 0.9492], ["O", 0.9421, 0.3639, 0.6983], ["O", 0.1791, 0.889, 0.5522], ["O", 0.9569, 0.9215, 0.5847], ["Al", 0.464, 0.8428, 0.8892], ["Y", 0.8528, 0.4187, 0.5563], ["Al", 0.6437, 0.4026, 0.6328], ["O", 0.5083, 0.0101, 0.6857], ["O", 0.2867, 0.2231, 0.7975], ["O", 0.7978, 0.7269, 0.6124], ["O", 0.3093, 0.1942, 0.6603], ["O", 0.6502, 0.5561, 0.6643], ["O", 0.2998, 0.6845, 0.5627], ["O", 0.8303, 0.5278, 0.7543], ["O", 0.6385, 0.6023, 0.9854], ["Al", 0.5613, 0.9066, 0.7216], ["Y", 0.4525, 0.3606, 0.7804], ["Al", 0.0333, 0.8632, 0.5402], ["O", 0.9812, 0.2197, 0.5649], ["O", 0.4107, 0.9291, 0.9785], ["Y", 0.2066, 0.7793, 0.8555], ["O", 0.9241, 0.1778, 0.486], ["Al", 0.2912, 0.855, 0.7463], ["O", 0.4262, 0.5367, 0.4944], ["Y", 0.8823, 0.1973, 0.6751], ["Y", 0.1332, 0.5749, 0.5475], ["O", 0.3268, 0.7932, 0.4854], ["Al", 0.3672, 0.3967, 0.5113], ["O", 0.5631, 0.2145, 0.7522], ["O", 0.9239, 0.9988, 0.8012], ["O", 0.868, 0.8122, 0.8693], ["Al", 0.4713, 0.9643, 0.6314], ["O", 0.1472, 0.6221, 0.4722], ["O", 0.6066, 0.0992, 0.9821], ["O", 0.6121, 0.9211, 0.612], ["O", 0.4746, 0.4, 0.6357], ["O", 0.9637, 0.8973, 0.6711], ["Al", 0.3853, 0.4855, 0.6725], ["O", 0.9389, 0.7988, 0.9528], ["Y", 0.621, 0.3874, 0.8738], ["Y", 0.5766, 0.9222, 0.5463], ["O", 0.471, 0.294, 0.5308], ["Al", 0.6795, 0.0746, 0.8942], ["O", 0.1029, 0.6206, 0.8234], ["O", 0.0092, 0.4926, 0.8953], ["O", 0.636, 0.1608, 0.4713], ["O", 0.1658, 0.0208, 0.8347], ["O", 0.2749, 0.7713, 0.7927], ["O", 0.2596, 0.4126, 0.5508], ["O", 0.5417, 0.9977, 0.9063], ["Al", 0.0591, 0.904, 0.629], ["O", 0.1646, 0.7862, 0.6269], ["O", 0.8155, 0.0557, 0.7151], ["O", 0.6755, 0.0645, 0.8382], ["O", 0.6466, 0.8014, 0.6933], ["O", 0.4288, 0.6344, 0.6826], ["O", 0.3962, 0.7124, 0.8633], ["O", 0.5043, 0.1325, 0.6165], ["Y", 0.9976, 0.9652, 0.7339], ["Al", 0.1006, 0.1742, 0.5955], ["Al", 0.0119, 0.0516, 0.8426], ["O", 0.0365, 0.9766, 0.8928], ["Y", 0.4711, 0.7101, 0.7988], ["O", 0.671, 0.1071, 0.5514], ["O", 0.2158, 0.9881, 0.7511], ["O", 0.8527, 0.2822, 0.7722], ["Al", 0.5534, 0.9816, 0.8168], ["O", 0.6176, 0.4397, 0.8071], ["O", 0.2064, 0.3976, 0.8607], ["Y", 0.7937, 0.8438, 0.806], ["O", 0.5925, 0.6233, 0.7507], ["O", 0.5001, 0.4974, 0.9145], ["Y", 0.8535, 0.6141, 0.8703], ["O", 0.8241, 0.3968, 0.856], ["O", 0.7142, 0.5567, 0.9052], ["O", 0.3922, 0.945, 0.5747], ["O", 0.6395, 0.6435, 0.4615], ["O", 0.0106, 0.446, 0.5031], ["Al", 0.3909, 0.685, 0.5183], ["O", 0.2179, 0.1681, 0.5586], ["O", 0.0953, 0.2748, 0.6378], ["O", 0.9577, 0.1949, 0.8552], ["O", 0.5307, 0.7294, 0.5337], ["O", 0.7428, 0.6587, 0.8175], ["O", 0.8513, 0.3912, 0.9771], ["Al", 0.4805, 0.051, 0.9522], ["O", 0.2788, 0.3244, 0.4752], ["Al", 0.9065, 0.3073, 0.8221], ["O", 0.035, 0.2534, 0.9532], ["O", 0.0462, 0.5409, 0.7345], ["O", 0.0141, 0.4971, 0.5905], ["O", 0.4681, 0.0027, 0.4951], ["O", 0.2316, 0.4466, 0.9514], ["Y", 0.7276, 0.1352, 0.7691], ["O", 0.5249, 0.7527, 0.934], ["Al", 0.8409, 0.7199, 0.5601], ["O", 0.6575, 0.3111, 0.5821], ["Al", 0.7899, 0.597, 0.6431], ["Al", 0.2041, 0.0233, 0.8968], ["O", 0.6373, 0.9481, 0.7691], ["O", 0.3731, 0.8334, 0.6401], ["O", 0.0536, 0.1319, 0.7063], ["Al", 0.2922, 0.2717, 0.849], ["O", 0.2492, 0.1736, 0.8881], ["O", 0.7682, 0.5899, 0.5398], ["Y", 0.2895, 0.0058, 0.517], ["Y", 0.2056, 0.6044, 0.7642], ["Al", 0.5933, 0.6068, 0.9341], ["O", 0.7451, 0.3283, 0.5054], ["Y", 0.0509, 0.4768, 0.6571], ["Al", 0.2855, 0.8259, 0.5903], ["O", 0.4206, 0.1965, 0.9579], ["O", 0.017, 0.4027, 0.8031], ["Y", 0.1062, 0.2755, 0.5105], ["O", 0.6705, 0.2629, 0.66], ["Y", 0.4897, 0.2128, 0.6883], ["Al", 0.9215, 0.6409, 0.73], ["O", 0.2416, 0.5482, 0.6591], ["O", 0.1605, 0.1189, 0.4675], ["Al", 0.2719, 0.0674, 0.7954]]}, "structure_after_r2scan": {"lattice_angstrom": [[11.336, 0.0, 0.0], [0.0, 11.336, 0.0], [0.0, 0.0, 32.08]], "sites_fractional": [["Ga", 0.0084, 0.0469, 0.4538], ["Ga", 0.2469, 0.2271, 0.4304], ["Ga", 0.0399, 0.5119, 0.451], ["Ga", 0.2338, 0.7338, 0.4426], ["Ga", 0.5341, 0.0515, 0.4465], ["Ga", 0.7817, 0.2322, 0.4573], ["Ga", 0.5158, 0.5332, 0.4413], ["Ga", 0.7353, 0.7287, 0.4249], ["As", 0.1203, 0.3726, 0.3965], ["As", 0.3924, 0.1209, 0.3937], ["As", 0.1187, 0.8828, 0.4042], ["As", 0.3727, 0.6298, 0.3962], ["As", 0.6351, 0.3764, 0.406], ["As", 0.8761, 0.1259, 0.3975], ["As", 0.623, 0.8894, 0.3991], ["As", 0.8949, 0.6153, 0.4001], ["Ga", 0.9958, 0.2493, 0.3526], ["Ga", 0.2481, 0.9923, 0.3554], ["Ga", 0.0071, 0.7568, 0.3554], ["Ga", 0.2513, 0.4983, 0.3533], ["Ga", 0.5115, 0.264, 0.3548], ["Ga", 0.7537, 0.0026, 0.3528], ["Ga", 0.4989, 0.7536, 0.3533], ["Ga", 0.7482, 0.4956, 0.356], ["As", 0.125, 0.125, 0.3092], ["As", 0.375, 0.375, 0.3092], ["As", 0.125, 0.625, 0.3092], ["As", 0.375, 0.875, 0.3092], ["As", 0.625, 0.125, 0.3092], ["As", 0.875, 0.375, 0.3092], ["As", 0.625, 0.625, 0.3092], ["As", 0.875, 0.875, 0.3092], ["Ga", 0.0, 0.0, 0.265], ["Ga", 0.25, 0.25, 0.265], ["Ga", 0.0, 0.5, 0.265], ["Ga", 0.25, 0.75, 0.265], ["Ga", 0.5, 0.0, 0.265], ["Ga", 0.75, 0.25, 0.265], ["Ga", 0.5, 0.5, 0.265], ["Ga", 0.75, 0.75, 0.265], ["As", 0.125, 0.375, 0.2209], ["As", 0.375, 0.125, 0.2209], ["As", 0.125, 0.875, 0.2209], ["As", 0.375, 0.625, 0.2209], ["As", 0.625, 0.375, 0.2209], ["As", 0.875, 0.125, 0.2209], ["As", 0.625, 0.875, 0.2209], ["As", 0.875, 0.625, 0.2209], ["Ga", 0.0, 0.25, 0.1767], ["Ga", 0.25, 0.0, 0.1767], ["Ga", 0.0, 0.75, 0.1767], ["Ga", 0.25, 0.5, 0.1767], ["Ga", 0.5, 0.25, 0.1767], ["Ga", 0.75, 0.0, 0.1767], ["Ga", 0.5, 0.75, 0.1767], ["Ga", 0.75, 0.5, 0.1767], ["As", 0.125, 0.125, 0.1325], ["As", 0.375, 0.375, 0.1325], ["As", 0.125, 0.625, 0.1325], ["As", 0.375, 0.875, 0.1325], ["As", 0.625, 0.125, 0.1325], ["As", 0.875, 0.375, 0.1325], ["As", 0.625, 0.625, 0.1325], ["As", 0.875, 0.875, 0.1325], ["Ga", 0.0006, 0.9997, 0.0857], ["Ga", 0.2488, 0.2498, 0.0908], ["Ga", 0.9976, 0.5036, 0.0902], ["Ga", 0.2516, 0.7486, 0.0868], ["Ga", 0.5057, 0.9943, 0.0873], ["Ga", 0.7488, 0.2452, 0.0876], ["Ga", 0.4962, 0.5029, 0.0858], ["Ga", 0.7501, 0.7491, 0.0874], ["As", 0.1213, 0.3756, 0.0474], ["As", 0.3641, 0.1172, 0.0489], ["As", 0.1228, 0.8666, 0.0412], ["As", 0.3781, 0.6358, 0.0371], ["As", 0.6192, 0.3674, 0.0443], ["As", 0.8732, 0.1257, 0.0389], ["As", 0.6369, 0.8737, 0.0389], ["As", 0.8737, 0.6225, 0.0456], ["Ga", 0.9662, 0.2926, 0.0029], ["Ga", 0.2611, 0.9797, 0.9995], ["Ga", 0.0009, 0.7325, 0.9982], ["Ga", 0.2224, 0.5188, 0.0042], ["Ga", 0.5091, 0.2198, 0.006], ["Ga", 0.7434, 0.0137, 0.9893], ["Ga", 0.4961, 0.7807, 0.9908], ["Ga", 0.7468, 0.4963, 0.0038], ["O", 0.5575, 0.8392, 0.8419], ["Al", 0.1627, 0.1513, 0.6694], ["Al", 0.6235, 0.2426, 0.5263], ["O", 0.2207, 0.7425, 0.7124], ["Y", 0.3486, 0.5194, 0.8739], ["O", 0.3603, 0.5316, 0.7982], ["O", 0.7997, 0.0873, 0.6187], ["Al", 0.0823, 0.4732, 0.8441], ["O", 0.123, 0.0409, 0.6282], ["Al", 0.6958, 0.5429, 0.7807], ["O", 0.1992, 0.6315, 0.8994], ["O", 0.2013, 0.0458, 0.9523], ["O", 0.9823, 0.9526, 0.5007], ["Al", 0.1175, 0.5402, 0.93], ["Al", 0.9067, 0.8913, 0.9127], ["O", 0.7918, 0.4514, 0.6181], ["Al", 0.6607, 0.161, 0.6074], ["O", 0.0932, 0.6045, 0.9798], ["O", 0.9071, 0.6112, 0.6754], ["Al", 0.9374, 0.405, 0.7495], ["O", 0.7472, 0.8094, 0.5271], ["O", 0.6997, 0.2192, 0.9038], ["Y", 0.3712, 0.261, 0.5932], ["Al", 0.2848, 0.7054, 0.6635], ["O", 0.9102, 0.7703, 0.7534], ["Y", 0.88, 0.2991, 0.9134], ["O", 0.3994, 0.3841, 0.7141], ["Y", 0.7733, 0.8947, 0.6487], ["Al", 0.6649, 0.6761, 0.5137], ["O", 0.4298, 0.3302, 0.8517], ["Al", 0.5754, 0.651, 0.696], ["O", 0.4089, 0.0117, 0.8069], ["O", 0.31, 0.9026, 0.8917], ["Y", 0.8661, 0.0657, 0.5469], ["O", 0.7869, 0.9937, 0.9291], ["O", 0.4412, 0.8232, 0.7421], ["O", 0.9873, 0.711, 0.5411], ["Y", 0.2252, 0.243, 0.9469], ["O", 0.9402, 0.3552, 0.6978], ["O", 0.1786, 0.8833, 0.5514], ["O", 0.9566, 0.9143, 0.5833], ["Al", 0.4598, 0.836, 0.8882], ["Y", 0.853, 0.4146, 0.555], ["Al", 0.6441, 0.396, 0.6314], ["O", 0.5098, 0.0029, 0.6845], ["O", 0.2823, 0.2165, 0.7959], ["O", 0.7978, 0.721, 0.6117], ["O", 0.3088, 0.1873, 0.659], ["O", 0.6496, 0.5488, 0.6632], ["O", 0.301, 0.6789, 0.5617], ["O", 0.827, 0.5198, 0.7531], ["O", 0.6339, 0.5979, 0.985], ["Al", 0.5596, 0.8988, 0.7206], ["Y", 0.4512, 0.3534, 0.7789], ["Al", 0.0334, 0.8568, 0.5389], ["O", 0.9829, 0.2102, 0.5639], ["O", 0.4088, 0.9257, 0.9786], ["Y", 0.2038, 0.7714, 0.8543], ["O", 0.925, 0.1728, 0.485], ["Al", 0.2891, 0.8469, 0.7449], ["O", 0.4254, 0.5331, 0.4933], ["Y", 0.885, 0.1891, 0.6736], ["Y", 0.1341, 0.569, 0.5475], ["O", 0.3264, 0.7909, 0.4849], ["Al", 0.3676, 0.3928, 0.5106], ["O", 0.5625, 0.2083, 0.7508], ["O", 0.9221, 0.9904, 0.8], ["O", 0.8633, 0.8062, 0.8688], ["Al", 0.4715, 0.9566, 0.6303], ["O", 0.1483, 0.6179, 0.4713], ["O", 0.6035, 0.0964, 0.9819], ["O", 0.6119, 0.9136, 0.6107], ["O", 0.4747, 0.3926, 0.6343], ["O", 0.9626, 0.8898, 0.6698], ["Al", 0.3846, 0.4783, 0.671], ["O", 0.9368, 0.7931, 0.952], ["Y", 0.6162, 0.3809, 0.8733], ["Y", 0.5761, 0.9184, 0.545], ["O", 0.4722, 0.29, 0.5295], ["Al", 0.6764, 0.068, 0.8933], ["O", 0.1029, 0.6133, 0.8226], ["O", 0.0055, 0.4881, 0.8949], ["O", 0.6378, 0.1559, 0.4704], ["O", 0.1632, 0.0136, 0.8335], ["O", 0.2722, 0.7641, 0.7914], ["O", 0.2607, 0.4073, 0.5503], ["O", 0.5394, 0.9921, 0.906], ["Al", 0.058, 0.8952, 0.6278], ["O", 0.1637, 0.7776, 0.6255], ["O", 0.8147, 0.0477, 0.7135], ["O", 0.6728, 0.0569, 0.8373], ["O", 0.6451, 0.7935, 0.6924], ["O", 0.4278, 0.6271, 0.6808], ["O", 0.3926, 0.7049, 0.8621], ["O", 0.5049, 0.1254, 0.6151], ["Y", 0.9961, 0.9567, 0.7327], ["Al", 0.1013, 0.1645, 0.5947], ["Al", 0.0094, 0.0442, 0.8415], ["O", 0.0334, 0.9697, 0.8918], ["Y", 0.4679, 0.7021, 0.7977], ["O", 0.671, 0.1018, 0.5502], ["O", 0.2141, 0.9799, 0.75], ["O", 0.849, 0.2749, 0.7717], ["Al", 0.5511, 0.9744, 0.8157], ["O", 0.6133, 0.4352, 0.8069], ["O", 0.202, 0.3895, 0.8603], ["Y", 0.793, 0.8358, 0.8047], ["O", 0.5901, 0.6155, 0.7496], ["O", 0.4951, 0.4918, 0.9137], ["Y", 0.8483, 0.608, 0.8704], ["O", 0.8196, 0.3894, 0.8557], ["O", 0.7095, 0.549, 0.9053], ["O", 0.392, 0.9375, 0.5732], ["O", 0.6404, 0.6392, 0.4604], ["O", 0.0124, 0.4408, 0.5027], ["Al", 0.3912, 0.6809, 0.5173], ["O", 0.2188, 0.1615, 0.558], ["O", 0.091, 0.2636, 0.6375], ["O", 0.9534, 0.1868, 0.8546], ["O", 0.531, 0.7259, 0.5318], ["O", 0.7405, 0.6513, 0.8169], ["O", 0.8489, 0.3881, 0.9767], ["Al", 0.4778, 0.0471, 0.9517], ["O", 0.278, 0.3222, 0.4746], ["Al", 0.902, 0.3, 0.8217], ["O", 0.0317, 0.2498, 0.9525], ["O", 0.0437, 0.5317, 0.7341], ["O", 0.0155, 0.4887, 0.5897], ["O", 0.4677, 0.0002, 0.4942], ["O", 0.2278, 0.4419, 0.9514], ["Y", 0.726, 0.1264, 0.7676], ["O", 0.5202, 0.7472, 0.9333], ["Al", 0.8409, 0.716, 0.5594], ["O", 0.6584, 0.3052, 0.5808], ["Al", 0.7891, 0.5908, 0.6421], ["Al", 0.2015, 0.0162, 0.8957], ["O", 0.6359, 0.9396, 0.7682], ["O", 0.3712, 0.828, 0.6392], ["O", 0.0538, 0.1226, 0.7056], ["Al", 0.2885, 0.2647, 0.8473], ["O", 0.247, 0.1659, 0.8865], ["O", 0.7683, 0.5859, 0.5388], ["Y", 0.2886, 0.9979, 0.5151], ["Y", 0.2034, 0.5968, 0.7631], ["Al", 0.5879, 0.6005, 0.9337], ["O", 0.7464, 0.3234, 0.5046], ["Y", 0.0493, 0.4679, 0.6565], ["Al", 0.2849, 0.8202, 0.5893], ["O", 0.4167, 0.1922, 0.9574], ["O", 0.0119, 0.3964, 0.803], ["Y", 0.1071, 0.2699, 0.5104], ["O", 0.6709, 0.2562, 0.6584], ["Y", 0.4899, 0.2067, 0.6867], ["Al", 0.9196, 0.6318, 0.7291], ["O", 0.2402, 0.5392, 0.658], ["O", 0.1618, 0.1158, 0.4664], ["Al", 0.2693, 0.0603, 0.7942]]}, "definitions": "The barrier for holes is the channel's valence edge less the insulator's, and that for electrons is the insulator's conduction edge less the channel's. By our own rule, the glass's valence edge passes over one filled level for every 20 anions, which in oxides usually puts it 0.2 to 0.7 eV under the highest, and with nitrogen can put it further. Its conduction edge passes over up to as many empty levels that are spread over fewer than ten atoms.", "run_times": ["r²SCAN and HSE06 on the channel's crystal in our DFT code (8 atoms): 46 s on 16 vCPUs (Intel Xeon).", "melt, quench and vibrations of the glass with PET-MAD, 6 runs (110 atoms): 780 to 2,327 s each on 4 vCPUs (AMD EPYC, Intel Xeon).", "r²SCAN relaxation of the glass in our DFT code, 6 runs (110 atoms): 88 to 298 s each on 16 vCPUs (AMD EPYC, Intel Xeon).", "levels of the glass in our DFT code, once with HSE06 and twice with dielectric-dependent PBE0, 6 runs (110 atoms): 151 to 569 s each on 16 vCPUs (AMD EPYC).", "melt and quench of the insulator on the channel with PET-MAD, 10 runs (245 atoms): 569 to 1,278 s each on 16 vCPUs (AMD EPYC, Intel Xeon).", "r²SCAN relaxation of the stack in our DFT code, 10 runs (245 atoms): 190 to 806 s each on 16 vCPUs (AMD EPYC, Intel Xeon)."]}